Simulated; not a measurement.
{"formula": "Ba3MnRu2O9", "space_group": "P-3m1", "property": "effective masses", "method": {"name": "r²SCAN+U without spin–orbit coupling or phonons, as the bare bands' conductivity masses, averaged over each edge's carriers at 300 K", "program": "The DFT code and BoltzTraP2 26.3.1"}, "notes": ["A carrier's mass is the harmonic mean over directions.", "The distance to the next band is the least at one k-point, among the states within 0.1 eV of the edge.", "The moments are held in their order, which a real crystal may have lost at 300 K. Another order, even of nearly the same energy, can halve or double a heavy mass.", "Values are capped at 50 mₑ. A heavier mass is only rough, and the interpolation's noise can make it far too light.", "These masses can depend strongly on the U, and with the same U two codes differed by a quarter in one of our tests. Real carriers in such a crystal may hop as small polarons, which are left out.", "The remaining notes are on the crystal's structure and ground state.", "r²SCAN+U can choose the wrong magnetic order, or give one to a crystal that really has none."], "caution": "Some of these results are doubtful; see the notes after them.", "structure": {"cell": {"a": 5.725, "c": 7.025}, "sites": [["Ba", "1a", 0, 0, 0], ["Ba", "2d", "1/3", "2/3", 0.3335], ["Mn", "1b", 0, 0, 0.5], ["Ru", "2d", "1/3", "2/3", 0.8316], ["O", "3e", 0.5, 0, 0], ["O", "6i", 0.1744, 0.8256, 0.6782]], "relaxed_in": "r²SCAN+U (U = 1.7 eV on Mn)", "starting_structure": "a calculated one from the Alexandria database"}, "values": {"electron_mass_mₑ": 6.7, "electron_masses_by_direction_mₑ": {"in the ab plane": 4.5, "along c": "over 50"}, "electron_density_of_states_mass_mₑ": 11, "effective_density_of_conduction_states_at_300_K_per_cm3": 9.1e+20, "distance_to_the_next_conduction_band_of_its_spin_eV": 0.0, "hole_mass_mₑ": 4.3, "hole_masses_by_direction_mₑ": {"in the ab plane": 2.9, "along c": "over 50"}, "hole_density_of_states_mass_mₑ": 8.5, "effective_density_of_valence_states_at_300_K_per_cm3": 6.3e+20, "distance_to_the_next_valence_band_of_its_spin_eV": 0.03}, "ground_state": {"method": "r²SCAN+U", "program": "dft", "energy_above_hull_meV_per_atom": 0, "magnetic_order": "antiferromagnetic"}, "notes_on_the_results": {"notes": ["Electrons: 4.50 mₑ in the ab plane and 170 along c, with a harmonic mean of 6.67. Their density-of-states mass, with all bands and valleys, is 10.9 mₑ. At the edge's own wavevector, the next band of its spin lies 0.09 eV higher. Among the states within 0.1 eV of the edge, that vertical distance falls to zero.", "Holes: 2.87 mₑ in the ab plane and 150 along c, with a harmonic mean of 4.27. Their density-of-states mass, with all bands and valleys, is 8.54 mₑ. At the edge's own wavevector, the next band of its spin lies 0.10 eV lower. Among the states within 0.1 eV of the edge, that vertical distance falls to about 0.03 eV.", "The gap of these bands, 1.14 eV, is well under HSE06's, 1.94, but HSE06 can overstate the gaps of such compounds, so either may be the nearer.", "The magnetic cell is twice as large as the crystal's primitive cell. That folds the bands, so the next band can be the same one, brought from another wavevector.", "The remaining notes are on the crystal's structure and ground state.", "The crystal has moments on Ru, which has no U, and in our tests on such compounds the gap in r²SCAN+U was typically a third of HSE06's.", "The ground state leaves out spin–orbit coupling, which is strong on Ru, and can change or remove the moments, and with them the order and any gap."], "on_the_method": {"known_error": "We have no test on magnets or on bands as narrow as its electrons' and holes', whose masses depend strongly on the functional and the U, and whose real carriers often hop as small polarons."}}, "run_times": {"this_property": ["r²SCAN+U single point with band energies, 5 runs (30 atoms, 144 k-points, spin-polarised): from 30 s (bands at 19 k-points) to 3.1 min (bands at 320 k-points) on 16 vCPUs (AMD EPYC), summing to 8.4 min.", "BoltzTraP2, band interpolation and Boltzmann transport (30 atoms, 26 bands, 286 irreducible k-points): 8 s on 4 vCPUs (AMD EPYC).", "Together these used 2.2 vCPU-hours."]}}